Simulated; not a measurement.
{"formula": "PrLuSe3", "space_group": "Cmcm", "property": "relaxed structure and ground state", "method": {"name": "rVV10", "program": "VASP 6.6.1", "in_general": "The crystal is relaxed with density functional theory in VASP, a plane-wave PAW code, using rVV10, a nonlocal van der Waals functional, with spin. DFT starts from a learned potential's guess (PET-MAD or PET-OMat) where that lies near the starting structure, and from the starting structure too where the guess goes far. A few collinear magnetic orders are tried wherever a moment survives, and the relaxation keeps the starting symmetry unless such an order lowers it. All this is at 0 K, for perfectly ordered crystals, without zero-point energy, spin–orbit coupling or a Hubbard U. VASP gives the energies, forces and stresses, and our own optimiser moves the atoms and the cell, with the stress corrected for the finite cutoff.", "caveats": ["Holding 4f in the core can leave false steps in formation energy against La and Lu, which keep it in the valence. We haven't measured them in rVV10. A frozen 4f shell overstates the lanthanides' contraction. In our r²SCAN tests against measured cells, insulators' volumes were typically 2% too large with Pr or Nd and 1 to 2% too small with Dy to Tm, against 0.5% too large with Y, La or Lu.", "Our PAW files hold the 4f electrons of Pr in the core, as those of a trivalent ion, so its 4f moments and levels are left out unless a method treats that shell by name."]}, "notes": ["Pr is calculated as trivalent, with its 4f electrons held in the core, so their moment and levels are left out.", "Holding 4f in the core can leave false steps in formation energy against La and Lu, which keep it in the valence. We haven't measured them in rVV10. A frozen 4f shell overstates the lanthanides' contraction. In our r²SCAN tests against measured cells, insulators' volumes were typically 2% too large with Pr or Nd and 1 to 2% too small with Dy to Tm, against 0.5% too large with Y, La or Lu."], "values": {"volume_Å3_per_atom": 27.15, "density_g_per_cm3": 6.76, "formation_energy_eV_per_atom": -1.849, "band_gap_eV": 0.48, "least_direct_gap_eV": 0.9, "magnetic_order_without_4f_moments": "none"}, "structure": {"cell": {"a": 4.078, "b": 13.233, "c": 10.062}, "sites": [["Pr", "4c", 0, 0.2522, 0.25], ["Lu", "4a", 0, 0, 0], ["Se", "4c", 0, 0.9157, 0.25], ["Se", "8f", 0, 0.3569, 0.5612]], "relaxed_in": "rVV10", "starting_structure": "a measured one from the Crystallography Open Database", "before_relaxation": {"space_group": "Cmcm", "cell": {"a": 4.005, "b": 12.996, "c": 9.865}, "sites": [["Pr", "4c", 0, 0.2518, 0.25], ["Lu", "4a", 0, 0, 0], ["Se", "4c", 0, 0.9135, 0.25], ["Se", "8f", 0, 0.3562, 0.5623]]}}, "measured": ["Measured at 193 K: a = 4.005 Å, b = 12.996 Å and c = 9.865 Å (Jin et al., Inorganic Chemistry, 2007; COD 4338939). The relaxed volume is 5.8% larger. In the measured cell, the relaxed fractional coordinates put every atom within 0.03 Å of its measured place."], "notes_on_the_results": {"notes": ["Relaxed PrLuSe₃: space group Cmcm, 10 atoms in the primitive cell, 27.15 Å³ per atom, 6.76 g/cm³", "Neighbours: Pr has 8 Se (2 at 2.97, 4 at 3.14 and 2 at 3.42 Å). Lu has 6 Se (2 at 2.75 and 4 at 2.85 Å) [LuSe₆ octahedron, angles 86 to 94°]. Se1 has 2 Lu at 2.75 Å and 2 Pr at 2.97 Å. Se2 has 2 Lu at 2.85 Å (91° apart) and 3 Pr (2 at 3.14 and 1 at 3.42 Å).", "Formation energy: −1.849 eV per atom, from double hcp Pr (space group P6_3/mmc), hcp Lu (space group P6_3/mmc) and trigonal Se (space group P3_121).", "Magnetism: no moments survive from a start with parallel spins. Pr's 4f moment is left out, since its 4f electrons are held in the core.", "Band gap (rVV10): 0.48 eV, indirect, from Γ to the zone-boundary point k = (0, 1, 0). The least direct gap is 0.90 eV, at a point near k = (0, 0.67, 0). Here k is in the reciprocal axes of the conventional cell."]}, "run_times": {"this_calculation": ["VASP, rVV10 single point, 2 runs (10 atoms): 42 s (24 k-points, spin-polarised, light settings) and 53 s (96 k-points) on 16 vCPUs.", "The learned potential PET-OMat, finite-difference Hessian to precondition DFT's relaxation (10 atoms): 6 s on 4 vCPUs (AMD EPYC).", "VASP, rVV10 relaxation (10 atoms, 48 k-points, 3 steps): 1.9 min on 16 vCPUs (Intel Xeon).", "VASP, rVV10 single point with band energies (10 atoms, 96 k-points, bands at 114 k-points): 2.0 min on 16 vCPUs (AMD EPYC).", "Together these used 88 vCPU-minutes."]}}